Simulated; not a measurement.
{"formula": "YFeF6", "space_group": "R-3", "property": "electric field gradients and quadrupole couplings", "method": {"name": "r²SCAN+U (U = 2.5 eV on Fe)", "program": "dft", "known_error": "In our tests on 74 crystals, none a known magnet or with a U, 83 quadrupole couplings lay typically 10% from the measured ones, but small ones can be far off, and in four salts with nearly degenerate d orbitals Fe's Mössbauer splittings were mostly 1.6 to 3 times too large."}, "notes": ["The gradients are for atoms at rest. Vzz is the tensor's principal value of largest size.", "The gradients are those of the magnetic state, whose order, uneven filling of the orbitals or slight distortion can give a site a gradient or an asymmetry that the structure's symmetry forbids. Where it makes a site's atoms differ, the largest is given.", "The remaining notes are on the crystal's structure and ground state.", "In our tests on five chlorides and bromides, the gap in r²SCAN with a U was up to 1.5 eV too narrow. We have tested no fluoride, whose gap may be several eV too narrow.", "r²SCAN+U can choose the wrong magnetic order, or give one to a crystal that really has none."], "structure": {"cell": {"a": 5.543, "c": 14.29}, "sites": [["Y", "3a", 0, 0, 0], ["Fe", "3b", 0, 0, 0.5], ["F", "18f", 0.0215, 0.4204, 0.2452]], "relaxed_in": "r²SCAN+U (U = 2.5 eV on Fe)", "starting_structure": "a calculated one, made by putting other elements into a structure from the Materials Project or the Crystallography Open Database and relaxing it with the learned potential PET-OMat"}, "values": {"sites": {"Y": {"Vzz_1e21_V_per_m2": -0.5, "asymmetry": 0.0}, "Fe": {"Vzz_1e21_V_per_m2": -0.22, "asymmetry": 0.0}, "F": {"Vzz_1e21_V_per_m2": 7.64, "asymmetry": 0.09, "Vzz_axis": "towards a neighbouring Fe"}}}, "ground_state": {"method": "r²SCAN+U", "program": "dft", "energy_above_hull_meV_per_atom": 57, "magnetic_order": "antiferromagnetic"}, "notes_on_the_results": {"notes": ["Among the atoms of F, Vzz lies along 3 different directions.", "By Löwdin's projections, F's p orbital along the axis of Vzz holds 1.83 electrons, and the two across it 1.92 each on average. These counts move charge from anions to cations, so they compare only between sites with like neighbours, and to about 0.03 electron. In our tests an imbalance of under 0.2 electron followed the gradient poorly."]}, "run_times": {"this_property": ["r²SCAN+U single point with electric field gradients (16 atoms, 196 k-points, spin-polarised): 17 s on 16 vCPUs (AMD EPYC).", "r²SCAN+U single point (16 atoms, 196 k-points, spin-polarised): 19 s on 16 vCPUs (AMD EPYC).", "Together these used 9.6 vCPU-minutes."]}}